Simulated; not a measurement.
{"formula": "BaAl2Te2Se2", "space_group": "Cccm", "property": "lattice thermal conductivity", "of": {"temperature_K": 600}, "method": {"name": "the phonons' Boltzmann equation with three-phonon, four-phonon and isotope scattering, and wave-like tunnelling between branches, on forces from r²SCAN+rVV10", "program": "The DFT code, phono3py 4.13 and FourPhonon 1.3, with our own scripts for the force constants", "known_error": "In our test of r²SCAN near 300 K on 7 crystals with such strongly damped phonons, it was typically a factor of 1.4 from the measured value, and mostly too low."}, "notes": ["Te and Se are ordered here on sites with like surroundings, over which a real sample may mix them at random. The conductivity is the ordered model's. Scattering by disorder is left out, so the disordered alloy's may be several times lower, above all where it mixes unlike masses.", "The conductivity is a mean over directions, for the perfect lattice as it is at 0 K, whether or not that survives to this temperature.", "The force constants were fitted to the forces in 100 randomly displaced supercells, with Born charges found by perturbation theory with r²SCAN.", "The strongest bonds set the cubic forces' share, which says little of a loosely held atom.", "The carriers' medians are weighted by the heat that each mode carries, and that of the free path needn't be the product of the other two. These medians follow whichever modes still carry the heat, so more scattering can raise them.", "The carriers' speed along a direction is only its part that way, and the figures that name no direction are of the mean.", "Branches are counted from the lowest at each wavevector.", "The phonons' mesh has 550 wavevectors, and a listed mode's share of the heat is that of all its equivalent wavevectors together. The modes nearest Γ also stand for the longer waves that the mesh misses, so their shares, and those of the lowest frequencies, depend on the mesh. The four-phonon rates are sampled at random, so the lifetime and share of a mode that is scattered mostly that way can be far off.", "Tunnelling between branches is in the conductivity, and is left out of the shares of the heat and of the medians.", "Wavevectors q are in the reciprocal axes of the conventional cell.", "The values leave out spin–orbit coupling.", "The remaining notes are on the crystal's structure and ground state.", "The gap in r²SCAN+rVV10 is typically 20 to 30% too narrow, by our tests."], "caution": "Some of these results are doubtful; see the notes after them.", "structure": {"cell": {"a": 6.497, "b": 11.754, "c": 11.789}, "sites": [["Ba", "4a", 0, 0, 0.25], ["Al", "8l", 0.0164, 0.2536, 0], ["Te", "8l", 0.2481, 0.9182, 0], ["Se", "8k", 0.25, 0.25, 0.1581]], "relaxed_in": "r²SCAN+rVV10", "starting_structure": "a calculated one, made by putting other elements into a structure from the Materials Project or the Crystallography Open Database and relaxing it with the learned potential PET-OMat"}, "values": {"conductivity_W_per_m_K": 0.76, "conductivity_by_axis_W_per_m_K": {"a": 1.2, "b": 0.57, "c": 0.55}, "isotopically_pure_conductivity_W_per_m_K": 0.77, "conductivity_in_100_nm_grains_W_per_m_K": 0.65, "conductivity_by_axis_within_one_100_nm_grain_W_per_m_K": {"a": 1.0, "b": 0.49, "c": 0.46}, "frequency_below_which_heat_is_carried_in_100_nm_grains_cm-1": {"50%": 39, "90%": 317}, "percent_of_heat_by_the_lowest_three_branches_in_100_nm_grains": 45, "lattice_thermal_diffusivity_mm2_per_s": 0.61, "isochoric_heat_capacity_MJ_per_m3_K": 1.26, "heat_carriers": {"median_free_path_nm": 7.2, "median_speed_km_per_s": 1.5, "median_lifetime_ps": 4.2, "percent_of_heat_capacity_that_carries_half_the_heat": 1.5}, "heat_carriers_along_the_best_direction": {"median_speed_km_per_s": 1.3, "median_lifetime_ps": 3.7, "percent_of_heat_capacity_that_carries_half_the_heat": 1.5}, "heat_carriers_along_the_worst_direction": {"median_speed_km_per_s": 1.3, "median_lifetime_ps": 6.0, "percent_of_heat_capacity_that_carries_half_the_heat": 0.37}, "frequency_below_which_heat_is_carried_cm-1": {"50%": 34, "90%": 156}, "percent_of_heat_by_frequency_cm-1": {"0 to 50": 65, "50 to 100": 21, "100 to 150": 4, "150 to 200": 0, "200 to 250": 0, "250 to 300": 0, "300 to 350": 5, "over 350": 5}, "percent_of_heat_by_branch": {"1": 17, "2": 19, "3": 17, "4": 6, "5": 5, "6": 3, "7 to 42": 32}, "modes_that_carry_the_most_heat": [{"branch": 3, "at": "q = (1/11, 0, 0)", "equivalent_wavevectors": 2, "frequency_cm-1": 19, "speed_km_per_s": 4.0, "lifetime_ps": 37, "percent_of_heat": 4.7}, {"branch": 3, "at": "q = (1/11, 0, 1/5)", "equivalent_wavevectors": 4, "frequency_cm-1": 23, "speed_km_per_s": 3.1, "lifetime_ps": 14, "percent_of_heat": 2.3}, {"branch": 1, "at": "q = (1/11, 0, 0)", "equivalent_wavevectors": 2, "frequency_cm-1": 6, "speed_km_per_s": 1.4, "lifetime_ps": 140, "percent_of_heat": 2.2}, {"branch": 3, "at": "q = (0, 0, 1/5)", "equivalent_wavevectors": 2, "frequency_cm-1": 18, "speed_km_per_s": 3.1, "lifetime_ps": 20, "percent_of_heat": 2.1}, {"branch": 2, "at": "q = (1/11, 0, 1/5)", "equivalent_wavevectors": 4, "frequency_cm-1": 16, "speed_km_per_s": 2.1, "lifetime_ps": 29, "percent_of_heat": 2.1}, {"branch": 2, "at": "q = (1/11, 1/5, 0)", "equivalent_wavevectors": 4, "frequency_cm-1": 15, "speed_km_per_s": 2.0, "lifetime_ps": 32, "percent_of_heat": 2.0}, {"branch": 2, "at": "q = (0, 0, 1/5)", "equivalent_wavevectors": 2, "frequency_cm-1": 8, "speed_km_per_s": 1.4, "lifetime_ps": 94, "percent_of_heat": 2.0}, {"branch": 3, "at": "q = (1/11, 1/5, 0)", "equivalent_wavevectors": 4, "frequency_cm-1": 27, "speed_km_per_s": 3.5, "lifetime_ps": 7.9, "percent_of_heat": 1.7}], "heat_capacity_weighted_anharmonic_linewidth_percent_of_frequency": 4.1, "cubic_forces_at_classical_thermal_displacements_percent_of_harmonic": 26, "four_phonon_percent_of_heat_carrying_phonons_scattering": 20, "tunnelling_percent_of_conductivity": 16}, "ground_state": {"method": "r²SCAN+rVV10", "program": "dft", "energy_above_hull_meV_per_atom": 25, "magnetic_order": "none"}, "notes_on_the_results": {"notes": ["The conductivity would be 25% higher without four-phonon scattering, and 1% lower in the relaxation-time approximation.", "Our own correction for the longest sound waves, which phono3py's mesh samples poorly, gives 10% of the conductivity.", "The grains' walls are taken to scatter every phonon. The conductivity in grains includes 0.13 W/(m K) of tunnelling, which was calculated again with the walls' scattering added to the modes' widths. The values by axis within one grain include tunnelling.", "Tunnelling isn't calculated again for the mean values without four-phonon scattering and with one isotope of each element, but is held at 0.13 W/(m K).", "By the fitted force constants, the lowest optical mode at Γ is 26 cm⁻¹, with 64% of its kinetic energy on Ba and 31% on Te; and the lowest mode of the waves that double the cell, at q = (0, 0, 1/2), is 18 cm⁻¹, with 38% of its kinetic energy on Te, 33% on Ba and 21% on Se. Under 40 cm⁻¹ the fit can be off by tens of cm⁻¹, and can hide a weak instability. A mode can be low because its atoms are heavy, so these shares needn't show which atom is held most loosely.", "At 600 K its phonons are strongly damped. Heat then also shifts their frequencies, which is left out, and can change the value by a third or more.", "A separate calculation of its harmonic spectrum, by frozen waves, found no imaginary mode at its own wavevectors."]}, "run_times": {"this_property": ["Drawing of randomly displaced supercells: 2 s on 4 vCPUs (Intel Xeon).", "r²SCAN+rVV10 single point, 104 runs: from 9 s (56 atoms, 3 k-points) to 75 s (70 atoms, 16 k-points) on 16 vCPUs (AMD EPYC), summing to 34 min.", "r²SCAN DFPT permittivity and Born charges with their ground state (14 atoms, 48 k-points, further k-points of its own for the field's response): 22 s on 16 vCPUs (AMD EPYC).", "phono3py and FourPhonon, phonon Boltzmann transport with three-phonon scattering and randomly sampled four-phonon processes, after a fit of force constants to given forces (14 atoms, 550 three-phonon q-points): 4.8 min on 16 vCPUs (Intel Xeon).", "Together these used 11 vCPU-hours."]}}